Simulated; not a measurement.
{"formula": "OsIBr3", "space_group": "Cc", "property": "band gap", "method": {"name": "HSE06, without phonons or spin–orbit coupling", "program": "dft", "known_error": "In our one test on a magnet of a 4d or 5d metal HSE06's gap was about 2 eV wider than the measured one, and in 44 magnetic insulators of 3d metals it missed by 0.7 eV on average."}, "notes": ["Whether the gap is direct is judged in the zone of the magnetic cell, which is twice as large as the crystal's primitive cell and folds its bands.", "Spin–orbit coupling, which is left out, may narrow this gap.", "In our tests on 207 iodides, it took 0.2 eV off the gap in the median, and up to 0.5.", "HSE06 with spin–orbit coupling isn't set up here for magnets.", "The remaining notes are on the crystal's structure and ground state.", "The ground state's two gaps alone don't show whether spin–orbit coupling has inverted the bands.", "The magnetic orders were compared without spin–orbit coupling, which is strong on Os, and can change which is lowest.", "r²SCAN+rVV10 can choose the wrong magnetic order, or give one to a crystal that really has none."], "caution": "The crystal's structure or ground state is in some doubt; see the notes after the results.", "structure": {"cell": {"a": 7.417, "b": 15.155, "c": 6.348, "beta": 124.19}, "sites": [["Os", "4a", 0, 0.067, 0], ["I", "4a", 0.2565, 0.1824, 1.0041], ["Br", "4a", 0.221, 0.058, 0.4753], ["Br", "4a", 0.2571, 0.324, 0.4877], ["Br", "4a", 0.2717, 0.4438, 0.0229]], "relaxed_in": "r²SCAN+rVV10", "starting_structure": "a calculated one from the Alexandria database"}, "values": {"band_gap_eV": 0.92, "gap_type": "indirect", "least_direct_gap_eV": 0.99, "band_gap_with_spin_orbit_eV": null}, "ground_state": {"method": "r²SCAN+rVV10", "program": "dft", "energy_above_hull_meV_per_atom": 52, "band_gap_eV": 0.23, "band_gap_with_spin_orbit_eV": 0.16, "magnetic_order": "antiferromagnetic"}, "notes_on_the_results": {"notes": ["The remaining notes are on the crystal's structure and ground state.", "In its magnetic order, a distortion strains the crystal by up to 0.9% and shifts atoms by up to 0.06 Å, which is averaged out in the structure that is given.", "By the formula's charges, its Os has four 5d electrons, and in an octahedron spin–orbit coupling usually leaves such an ion with no moment (J = 0). So the real crystal may well have no moments on Os, and no order of them. In our tests K₂OsBr₆ and Ba₂YIrO₆ kept their moments even with the coupling, though both are really non-magnetic (Warzanowski et al., doi:10.1103/PhysRevB.108.125120, 2023; and Hammerath et al., arXiv:1707.06027, 2017)."]}, "run_times": {"this_property": ["HSE06 single point with band energies, 3 runs (20 atoms, 18 k-points, spin-polarised): from 2.3 min to 2.9 min (both of those: bands at 11 k-points) on 32 vCPUs (Intel Xeon), summing to 7.8 min.", "PBEsol+U single point, 2 runs (20 atoms, 6 k-points, spin-polarised): 26 to 32 s each on 4 vCPUs (Intel Xeon).", "PBEsol+U search for the lowest filling of the orbitals (20 atoms, 6 k-points, spin-polarised, light settings): 3.3 min on 4 vCPUs (Intel Xeon).", "Together these used 4.5 vCPU-hours."]}}